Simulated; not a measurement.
{"formula": "Ba3Sr3NbO8", "space_group": "R-3m", "property": "orbital make-up of the electronic states", "method": {"name": "r²SCAN, with Löwdin's projections of the states", "program": "our DFT code", "known_error": "In our tests on 61 crystals, our DFT code and VASP agreed within 0.05 eV on a centre and 1 point on a share nine times in ten, but another choice of orbitals often changes a share by 10 to 60% of itself, and typically moves a centre by 0.1 eV, or by 0.3 for an early metal's d and 0.7 for a metal's p."}, "notes": ["Our DFT code projects the states on free atoms' orbitals, made orthogonal by Löwdin's method, and our own script averages over energy, so counts and shares are approximate.", "The remaining notes are on the crystal's structure and ground state.", "Without a U, r²SCAN can turn an insulating oxide or halide with moments into a metal.", "r²SCAN can give a metal moments that are too large, or that the real one lacks, and can choose the wrong order."], "caution": "Some of these results are doubtful; see the notes after them.", "structure": {"cell": {"a": 7.274, "c": 18.722}, "sites": [["Ba", "9d", 0.5, 0, 0.5], ["Sr", "9e", 0.5, 0, 0], ["Nb", "3a", 0, 0, 0], ["O", "6c", 0, 0, 0.2573], ["O", "18h", 0.1322, 0.8678, 0.0612]], "relaxed_in": "r²SCAN", "starting_structure": "a calculated one from the Alexandria database"}, "values": {"filled_shells": null, "shares_at_the_fermi_level_percent": null}, "ground_state": {"method": "r²SCAN", "program": "our DFT code", "energy_above_hull_meV_per_atom": 90, "magnetic_order": "ferromagnetic", "kind_of_order_is_decided_in_this_method": false}, "notes_on_the_results": {"notes": ["A run for this analysis departs from the ground state's: a moment differs by 0.81 μB. So one of the two isn't converged, or they are in different states. For that reason its figures, which follow, don't count as the crystal's values. Filled states per atom, of the shells that this analysis covers, with their centre, and in brackets their mean energies around the 10% and the 90% mark: Ba 5p, 5.8 electrons at −14.55 eV (−15.10 to −13.79); Nb 4d, 2.6 electrons at −6.56 eV (−6.80 to −5.92); O 2p, 5.2 electrons at −4.96 eV (−6.53 to −4.08). Energies are from the Fermi level, and states are counted down to −12 eV, or −17 for Ba 5p. A shell may have gaps between its marks, and a little weight in a distant band can pull either one far out.", "A run for this analysis departs from the ground state's: a moment differs by 0.81 μB. So one of the two isn't converged, or they are in different states. For that reason its figures, which follow, don't count as the crystal's values. States at the Fermi level, per eV and per atom of each element: Ba 5d 0.514, Sr 4d 0.193, Nb 4d 0.204 and O 2p 0.039. So the states there are 48% Ba 5d, 18% Sr 4d, 6% Nb 4d, 10% O 2p and 17% in other orbitals. The d shells of Ba and Sr are wide enough to take in part of their neighbours' states, so their shares can be too high. All the states, of both spins, per eV and atom: 0.213 at the Fermi level. Below it they average 0.167 over 0.3 eV and 0.045 over 1.5 eV, and above it 0.450 and 0.577. Within 1.5 eV of the Fermi level, and averaged over about 0.1 eV, that density is highest (0.81) at +0.80 eV, and stays above half of that from +0.08 to +1.43 eV. Unaveraged, it is under 0.002, as in a gap or a very light band, from about −3.83 to −0.68 eV.", "The remaining notes are on the crystal's structure and ground state.", "The magnetic order is undecided, since no order with opposed spins was tried.", "The ground state's Fermi level lies about 1.0 eV above a gap of about 2.8 eV, with 1 electron between them for every 15 atoms."]}, "run_times": {"this_property": ["Our DFT code, r²SCAN single point with density of states, 4 runs (15 atoms, 11×11×11 k-mesh for the density of states, spin-polarised): from 59 s (6×6×6 k-mesh) to 2.2 min (9×9×9 k-mesh) on 16 vCPUs (AMD EPYC), summing to 6.2 min.", "Of these, the runs added for the analysis of the shells (methods run: r²SCAN) used 43 vCPU-minutes.", "Of these, the runs added for the analysis of the Fermi level (methods run: r²SCAN) used 55 vCPU-minutes.", "A calculation may also rest on runs that weren't added for it."]}}